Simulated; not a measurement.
{"formula": "Ta6VMo", "space_group": "I4/mmm", "property": "plasma frequency and Fermi velocity", "method": {"name": "r²SCAN", "program": "The DFT code and BoltzTraP2 26.3.1", "known_error": "In our tests on 28 metals, its plasma frequencies missed the measured ones by 13% in the median and were mostly too high, most of all in the magnets Fe and FeSn, at 1.7 and 2.6 times the measured."}, "notes": ["BoltzTraP2 interpolated the bands from 12178 irreducible k-points. The sums over the Fermi surface are at 300 K, without spin–orbit coupling. The plasma frequency is Drude's, unscreened. All electrons are taken to have one mean free path λ, which isn't calculated. Correlations that make electrons heavier are left out.", "These are the figures of the magnetic order that is given, and can change much with that order.", "The remaining notes are on the crystal's structure and ground state.", "r²SCAN can give a metal moments that are too large, or that the real one lacks, and can choose the wrong order."], "values": {"plasma_frequency_eV": 4.75, "rms_fermi_velocity_1e5_m_per_s": 3.95, "resistivity_times_mean_free_path_1e-16_ohm_m2": 9.55, "lowest_plasma_frequency_eV": 4.58, "highest_plasma_frequency_eV": 5.07, "resistivity_times_mean_free_path_along_best_axis_1e-16_ohm_m2": 8.95, "resistivity_times_mean_free_path_along_worst_axis_1e-16_ohm_m2": 9.89}, "structure": {"cell": {"a": 4.583, "c": 13.151}, "sites": [["Ta", "4e", 0, 0, 0.2485], ["Ta", "8g", 0, 0.5, 0.1198], ["V", "2a", 0, 0, 0], ["Mo", "2b", 0, 0, 0.5]], "relaxed_in": "r²SCAN", "starting_structure": "a calculated one from the Alexandria database"}, "ground_state": {"method": "r²SCAN", "program": "dft", "energy_above_hull_meV_per_atom": 36, "magnetic_order": "antiferromagnetic"}, "notes_on_the_results": {"notes": ["The plasma frequency is 4.58 eV in the ab plane and 5.07 along c, with a root mean square of 4.75. On their own k-mesh, these sums have 0.96 states per eV and atom at the Fermi level.", "The resistivity times λ is 9.89 × 10⁻¹⁶ Ω m² in the ab plane and 8.95 along c, with a harmonic mean of 9.55."]}, "run_times": {"this_property": ["r²SCAN single point with band energies, 50 runs (16 atoms, 392 k-points, spin-polarised): from 50 s (bands at 86 k-points) to 3.4 min (bands at 432 k-points) on 16 vCPUs, summing to 1.7 h.", "BoltzTraP2, band interpolation and Boltzmann transport, 4 runs (16 atoms): from 7 s (26 bands, 86 irreducible k-points) to 18 s (28 bands, 1,640 irreducible k-points) on 4 vCPUs (AMD EPYC), summing to 39 s.", "BoltzTraP2, band interpolation and Boltzmann transport, 2 runs (16 atoms, 28 bands): 75 s (4,323 irreducible k-points) and 8.2 min (12,178 irreducible k-points) on 32 vCPUs.", "Together these used 33 vCPU-hours."]}}